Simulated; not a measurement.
{"formula": "Ca2ZrTiSi2O10", "space_group": "P-1", "property": "point defect", "of": {"defect": "interstitial H"}, "method": {"name": "HSE06 supercell at one k-point, with the atoms held where r²SCAN left them after a search in PBEsol, and corrected for its size", "program": "VASP 6.6.1, with our DFT code for the band gap and the permittivities, and pydefect 0.10.1 for the correction"}, "notes": ["Charges from +1 to −1 were calculated, in a supercell of 80 atoms whose images lie 10.2 Å apart. There, at one mean-value k-point, away from Γ, VASP relaxed eleven defect structures with PBEsol, and then, with r²SCAN, the best at each charge that the defect held. A relaxation stops, often at its first step in the second functional, once it is predicted to gain under 4 meV more in the first or 8 meV in the second, and that gain is counted. One that runs out of steps may have up to 50 meV left. The size correction (after Kumagai and Oba) uses a static permittivity of 12 to 28 by axis.", "Only its likeliest places were calculated, so a lower one may have been missed. Only the nearest neighbours are listed, so longer bonds may be left out.", "In such a compound of Ti, HSE06's gap may be too wide as well as too narrow, and the levels' depths err with it.", "The remaining notes are on the crystal's structure and ground state.", "In a wide-gap oxide of Ti, V, Nb, Ta, Mo or W, the gap in r²SCAN is typically 0 to 15% below the measured edge of absorption, by our tests."], "structure": {"cell": {"a": 5.415, "b": 5.583, "c": 7.252, "alpha": 104.26, "beta": 102.65, "gamma": 106.41}, "sites": [["Ca", "2i", 0.3373, 0.6684, 0.7041], ["Zr", "1a", 0, 0, 0], ["Ti", "1b", 0, 0, 0.5], ["Si", "2i", 0.323, 0.6858, 0.2556], ["O", "2i", 0.0876, 0.9294, 0.7379], ["O", "2i", 0.0943, 0.6815, 0.3733], ["O", "2i", 0.2724, 0.3915, 0.1113], ["O", "2i", 0.323, 0.8888, 0.1289], ["O", "2i", 0.3894, 0.2396, 0.5691]], "relaxed_in": "r²SCAN", "starting_structure": "a calculated one from the Materials Project"}, "values": {"host_band_gap_eV": 5.01, "stable_charges": [1, 0], "further_charges_may_be_stable": true, "transition_levels": [{"charges": "+1/0", "above_valence_band_eV": 3.94, "below_conduction_band_eV": 1.07}]}, "ground_state": {"method": "r²SCAN", "program": "our DFT code", "energy_above_hull_meV_per_atom": 10, "magnetic_order": "none"}, "notes_on_the_results": {"notes": ["VASP then ran HSE06 on two of the defect's structures and on the perfect cell, with the atoms held. Those are the states that were stable in r²SCAN or might become so, and the hybrid hasn't tested any other charge. The valence-band top is the perfect cell's highest level, moved by r²SCAN's step from its k-point to the true top, and the gap of 5.0 eV is HSE06's by our DFT code.", "As the Fermi level rises through the gap, the defect's charge goes from +1 to 0. (+1/0) lies 3.94 eV above the valence-band top and 1.07 eV below the conduction-band bottom. No negative state was found to be stable in the gap (but no starting structure put a second electron into the first one's distortion).", "Counting from the valence-band top, the study from r²SCAN's energies, in the same gap, has (+1/0) at 3.78 eV. That study's energy at a charge of 0 isn't plain r²SCAN's, whose self-interaction tends to spread a carrier. The trapped electron's energy is taken from its orbital, as calculated in the same structure without that carrier.", "At a charge of +1, it has 1 O at 1.00 Å. At a charge of 0, with one unpaired electron and 95% of the atoms' spin on one Ti, it has 1 O at 0.99 Å.", "With self-interaction taken out, the study in r²SCAN traps an electron 1.24 eV from the conduction-band bottom, at a charge of 0. Methods can differ by half an eV or more on such a carrier, even on one structure."], "on_the_method": {"known_error": "This sort of defect wasn't checked systematically, but donors' levels deeper than 0.1 eV were 0.3 eV from measured ones on average, and anion vacancies' 0.5 eV."}}, "run_times": {"this_property": ["Our DFT code, r²SCAN single point (16 atoms, 60 k-points): 15 s on 4 vCPUs (Intel Xeon).", "Our DFT code, HSE06 single point with band energies (16 atoms, 36 k-points, bands at 2 k-points): 55 s on 16 vCPUs (AMD EPYC).", "Our DFT code, r²SCAN single point with band energies (16 atoms, 120 k-points, bands at 4 k-points): 9 s on 16 vCPUs (AMD EPYC).", "Our DFT code, r²SCAN DFPT Γ-point phonons, permittivity and Born charges with their ground state (16 atoms, 60 k-points, further k-points of its own for the field's response): 39 s on 16 vCPUs (AMD EPYC).", "pydefect, finite-size charge corrections, 16 runs: 2 to 3 s each on 4 vCPUs, summing to 33 s.", "Its runs, timed or not, include those on the perfect crystal, and the semilocal search for the defect's structures."]}}